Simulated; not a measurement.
{"formula": "Ra2NiWO6", "space_group": "Fm-3m", "property": "magnetic ground state among collinear orders", "method": {"name": "r²SCAN+U (U = 2.4 eV on Ni and 3 eV on W)", "program": "dft", "known_error": "On oxides and halides with a U in our tests, it told rightly whether a magnet has a net moment or is an antiferromagnet in 158 of 184, missed measured ordered moments by 0.3 μB on average, and gave an order to 10 of 11 that really have none."}, "notes": ["The moments are spins alone, and a site's is that within a sphere whose radius is about 0.4 of its atom's shortest bond.", "The values with spin–orbit coupling rest on a further run, with no atom moved and the spins started along c. All the others leave it out.", "Nearly all the compounds of Ra from which the hull is built are copies of like elements' compounds, so a missing competing phase is likelier than usual.", "In our tests on oxides of divalent Mn or Ni, the gap in r²SCAN with a U was mostly too narrow, by up to 1.8 eV.", "With spin–orbit coupling a gap in r²SCAN+U is usually too narrow, so it needn't be nearer the real one than the gap without."], "caution": "Some of these results are doubtful; see the notes after them.", "values": {"magnetic_order": "antiferromagnetic", "kind_of_order_is_decided_in_this_method": true, "net_moment_μB_per_formula_unit": 0.0, "site_moments_μB": {"Ni": [1.74, -1.74]}, "with_spin_orbit": {"sizes_of_spin_moments_μB": {"Ni": 1.74}}, "without_it_on_the_same_k_points": {"sizes_of_spin_moments_μB": {"Ni": 1.74}}, "list_of_orders": [{"order": "the ground state's order (spins opposed in half of the Ni–Ni pairs at 5.81 Å)", "energy_meV_per_magnetic_atom": -9.9}, {"order": "spins opposed in 2/3 of the Ni–Ni pairs at 5.81 Å", "energy_meV_per_magnetic_atom": -0.2}, {"order": "parallel spins", "energy_meV_per_magnetic_atom": 0}, {"order": "no moments", "energy_meV_per_magnetic_atom": 2546}]}, "structure": {"cell": {"a": 8.211}, "sites": [["Ra", "8c", 0.25, 0.25, 0.25], ["Ni", "4a", 0, 0, 0], ["W", "4b", 0.5, 0.5, 0.5], ["O", "24e", 0.2639, 0, 0]], "relaxed_in": "r²SCAN+U (U = 2.4 eV on Ni and 3 eV on W)", "starting_structure": "a guess, made by putting other elements into another crystal's structure, with its cell estimated from like compounds, by learned potentials and a fit to DFT's volumes"}, "ground_state": {"method": "r²SCAN+U", "program": "dft", "energy_above_hull_meV_per_atom": 2}, "notes_on_the_results": {"notes": ["By their coarse meshes of k-points, the list's energies can be several meV off.", "Spins are opposed in half of the Ni–Ni pairs at 5.81 Å and in all at 8.21 Å. The spins form alternating (111) layers, 4.7 Å apart.", "This is the lowest state found from four collinear starts. The list's distances and energies, per Ni, are from rougher runs with fewer k-points, on the structure relaxed from parallel spins. With the full k-points, and relaxed only where that promised a gain, this state lies 10.0 meV per Ni below parallel spins. Relaxing this order promised next to no gain, so its structure is the one to which the parallel start relaxed. In the list, the state at +2546 is a metal."]}}